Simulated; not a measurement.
{"formula": "SnGeS3", "space_group": "P2_1/c", "property": "an insulator's quasiparticle gap, as photoemission measures it", "method": {"name": "a repeat of G₀W₀, starting from the crystal as relaxed in r²SCAN+rVV10", "program": "VASP 6.6.1", "settings": {"start": "r²SCAN"}, "as_run": ["G₀W₀ was repeated only on a coarser k-mesh and with the smaller bases, with no estimate of the repeat's own error. The corrections for finer meshes and for the largest basis are our DFT code's in both results, and are unchecked."], "by_quantity": ["band gap, least direct gap: G₀W₀ from r²SCAN"], "the_first_calculation_in_general": "One step of many-body perturbation theory corrects a starting functional's band edges for screened exchange and correlation. Excitons, phonons and spin–orbit coupling, which usually lower absorption edges, are left out. Started from r²SCAN it averaged 0.1 eV above 24 simple solids' measured gaps, and started from HSE06 0.3, scattering by 0.2. From r²SCAN, shallow filled d levels left gaps too narrow, by 1.4 eV in CuCl and 0.5 in ZnO, probably partly because our basis is incomplete. Our DFT code calculates the quasiparticle levels. Our own scripts extrapolate them in plane waves and k-points, interpolate the corrections onto the crystal's denser bands, and for heavy atoms may estimate spin–orbit coupling from its effect in r²SCAN."}, "caution": "Some of these results are doubtful; see the notes after them.", "structure": {"cell": {"a": 7.312, "b": 10.14, "c": 6.849, "beta": 105.2}, "sites": [["Sn", "4e", 0.1234, 0.0802, 0.2743], ["Ge", "4e", 0.3177, 0.7093, 0.4966], ["S", "4e", 0.0529, 0.6769, 0.9196], ["S", "4e", 0.2225, 0.5054, 0.415], ["S", "4e", 0.4907, 0.2159, 0.6873]], "relaxed_in": "r²SCAN+rVV10", "starting_structure": "a measured one from the Crystallography Open Database"}, "values": {"band_gap_by_G₀W₀_from_r²SCAN_in_eV": 2.56, "least_direct_gap_by_G₀W₀_from_r²SCAN_in_eV": 2.72, "excess_of_the_least_direct_gap_over_the_band_gap_by_G₀W₀_from_r²SCAN_in_eV": 0.16}, "notes_on_the_results": {"notes": ["VASP repeated G₀W₀ from r²SCAN on the ground state's structure, with its own PAW files, on 2 k-points. A band edge lies off that mesh, so the two codes are taken to differ there as they do on it. VASP also repeated the runs that extrapolate the basis, up to a cutoff of 165 eV in the screening, on a coarse mesh. The corrections for finer meshes and higher cutoffs are our DFT code's.", "Band gap by G₀W₀: 2.56 eV with VASP's runs in place of those of our DFT code, against 2.54 from our DFT code alone. The least direct gap is 2.72 eV, against 2.70.", "G₀W₀ was repeated only on a coarser k-mesh and with the smaller bases, with no estimate of the repeat's own error. The corrections for finer meshes and for the largest basis are our DFT code's in both results, and are unchecked."]}, "run_times": {"this_calculation": ["VASP, G₀W₀@r²SCAN quasiparticle energies with their ground state, 2 runs (20 atoms, 2 k-points): 15 min (1,232 bands, 100 eV screening cutoff) and 16 min (1,328 bands, 105 eV screening cutoff) on 16 vCPUs (AMD EPYC).", "VASP, G₀W₀@r²SCAN quasiparticle energies with their ground state (20 atoms, 2 k-points, 2,460 bands, 165 eV screening cutoff): 2.7 h on 60 vCPUs (Intel Xeon).", "Together these used 171 vCPU-hours."]}}